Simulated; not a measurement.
{"formula": "Zr2Pd2Zn3", "space_group": "C2/m", "property": "plasma frequency and Fermi velocity", "method": {"name": "r²SCAN", "program": "The DFT code and BoltzTraP2 26.3.1", "known_error": "In our tests on 28 metals, its plasma frequencies missed the measured ones by 13% in the median and were mostly too high, most of all in the magnets Fe and FeSn, at 1.7 and 2.6 times the measured."}, "notes": ["BoltzTraP2 interpolated the bands from 1411 irreducible k-points. The sums over the Fermi surface are at 300 K, without spin–orbit coupling. The plasma frequency is Drude's, unscreened. All electrons are taken to have one mean free path λ, which isn't calculated. Correlations that make electrons heavier are left out."], "values": {"plasma_frequency_eV": 3.73, "rms_fermi_velocity_1e5_m_per_s": 3.96, "resistivity_times_mean_free_path_1e-16_ohm_m2": 15.9, "lowest_plasma_frequency_eV": 3.22, "highest_plasma_frequency_eV": 4.25, "resistivity_times_mean_free_path_along_best_axis_1e-16_ohm_m2": 13.6, "resistivity_times_mean_free_path_along_worst_axis_1e-16_ohm_m2": 19.0}, "structure": {"cell": {"a": 9.183, "b": 4.313, "c": 6.321, "beta": 110.39}, "sites": [["Zr", "4i", 0.3548, 0, 0.2355], ["Pd", "4i", 0.351, 0, 0.7953], ["Zn", "2a", 0, 0, 0], ["Zn", "4i", 0.1103, 0, 0.4316]], "relaxed_in": "r²SCAN", "starting_structure": "a calculated one from the Alexandria database"}, "ground_state": {"method": "r²SCAN", "program": "dft", "energy_above_hull_meV_per_atom": 19, "magnetic_order": "none"}, "notes_on_the_results": {"notes": ["The plasma frequency is 4.25 eV along b, 3.66 at 6° from c and 3.22 at 6° from the normal to the bc plane, with a root mean square of 3.73. On their own k-mesh, these sums have 0.57 states per eV and atom at the Fermi level.", "The resistivity times λ is 13.6 × 10⁻¹⁶ Ω m² along b, 16.2 at 2° from c and 19.0 at 2° from the normal to the bc plane, with a harmonic mean of 15.9."]}, "run_times": {"this_property": ["r²SCAN single point with band energies, 5 runs (7 atoms, 400 k-points): from 9 s (bands at 320 k-points) to 20 s (bands at 1,411 k-points) on 16 vCPUs (AMD EPYC), summing to 64 s.", "BoltzTraP2, band interpolation and Boltzmann transport, 3 runs (7 atoms): from 4 s (4 bands, 199 irreducible k-points) to 10 s (5 bands, 1,411 irreducible k-points) on 4 vCPUs (AMD EPYC), summing to 18 s.", "Together these used 18 vCPU-minutes."]}}